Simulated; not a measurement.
{"material": "amorphous Si₅₈Al₃₂B₁₀ oxide", "family": "silicate glasses and oxynitrides", "design": {"base": "Si", "second": "Al", "second_percent": 32, "third": "B", "third_percent": 10, "fourth": null, "fourth_percent": 0, "nitrogen": 0}, "nominal_atomic_percent": {"Al": 11.47, "B": 3.58, "O": 64.16, "Si": 20.79}, "method": "One cell of this glass, which learned potentials quenched from the melt and DFT then relaxed. One cell's values scatter about the glass's. Springs kept the hot anions from pairing. So fast a quench leaves more disorder than a real glass has, and the composition may really crystallise or unmix. VASP then calculated the cells in r²SCAN+rVV10 at one k-point, without spin. A learned potential proposes how the ions follow a strain or a field, and directions in which it slides are pinned. That can leave one cell's modulus a fifth too high. The moduli are Voigt's averages, an upper bound. Neighbours are counted within 1.32 times the cation's usual distance to its three nearest anions, and their means are over the cations. The mean bond length averages each kind of bond's median. The formation energy is from the elements' crystals and molecules, with no correction. The electrons' responses are plain r²SCAN's. The spectrum is of independent electrons on a finer mesh, with the empty bands raised by HSE06's shift. Tauc's line is fitted where α is 30,000 to 200,000 per cm, and no gap is given where it ends well below the cells' lowest transitions. The index is at 633 nm, from ε∞ in a finite field, with that spectrum's dispersion.", "check_against_measurements": {"summary": "Against measurements on dense films and bulk glasses of oxides and oxynitrides, this method's mean error, and its root-mean-square error in a change, were: density 1% low and 5% (45 cases); Young's modulus 18% low and 21% (29 cases); index 1% high and 3% (34 cases); dielectric constant κ 3% low and 37% (76 cases); Tauc gap 13% low and 23% (31 cases, and 1 with no value). Over amorphous materials of all sorts, they were 1% high and 2% for 50 bond lengths, and 1% high and 13% for 53 coordination numbers. No formation energy or thermal conductivity was compared.", "properties": {"density": {"bar": "met", "least_change_taken_as_resolved": "12%"}, "Young's modulus": {"bar": "missed, with an error in a change of 21% (23% among films), against a bar of 11% and 64% for predicting no change", "least_change_taken_as_resolved": "26%"}, "refractive index": {"bar": "missed, with an error in a change of 4.1% among films, against a bar of 3.5% and 19% for predicting no change", "least_change_taken_as_resolved": "7%"}, "dielectric constant κ": {"bar": "missed, with an error in a change of 37% (45% among films), against a bar of 15% and 90% for predicting no change", "least_change_taken_as_resolved": "57%"}, "Tauc gap": {"bar": "missed, with an error in a change of 23%, against a bar of 9% and 39% for predicting no change", "least_change_taken_as_resolved": "26%"}, "mean bond length": {"bar": "missed, with an error in a change of 2.7% among films, against a bar of 2% and 22% for predicting no change", "least_change_taken_as_resolved": "4%"}, "mean coordination number": {"bar": "missed, with an error in a change of 13% (15% among films), against a bar of 10% and 69% for predicting no change", "least_change_taken_as_resolved": "17%"}}}, "atoms_in_the_cell": {"Al": 11, "B": 3, "O": 63, "Si": 21}, "density_g_per_cm3": 2.4, "youngs_modulus_gpa": 87.187, "mean_coordination": 4.029, "mean_bond_length_angstrom": 1.662, "formation_energy_ev_per_atom": -2.982, "static_dielectric_constant": 4.801, "refractive_index": 1.515, "tauc_gap_ev": 6.778, "bulk_modulus_gpa": 57.558, "shear_modulus_gpa": 34.943, "electronic_dielectric_constant": 2.268, "hse06_gap_between_levels_at_gamma_ev": 5.971, "failures": [], "structure_from_the_learned_potential": {"cubic_cell_side_angstrom": 11.037, "positions_angstrom": {"Al": [[4.594, 6.74, 5.282], [9.035, 3.031, 8.061], [2.621, 6.038, 0.69], [2.576, 7.467, 3.632], [1.94, 2.756, 0.959], [0.881, 1.988, 3.577], [10.122, 2.959, 5.512], [8.323, 4.854, 0.441], [6.705, 9.586, 0.284], [3.373, 4.32, 3.17], [9.558, 0.048, 6.838]], "B": [[9.514, 0.549, 4.239], [6.156, 5.507, 3.934], [5.322, 10.404, 2.173]], "O": [[6.453, 10.05, 9.491], [1.979, 6.999, 10.51], [4.307, 10.519, 3.02], [4.395, 5.907, 0.342], [10.049, 0.087, 10.524], [8.277, 0.296, 3.647], [9.973, 10.763, 5.178], [1.542, 9.202, 9.308], [10.21, 6.784, 8.26], [5.949, 6.5, 9.366], [0.926, 2.73, 5.313], [8.359, 9.627, 0.655], [4.712, 6.425, 6.952], [3.921, 8.046, 8.95], [8.186, 8.176, 9.13], [0.235, 6.188, 5.968], [10.16, 1.752, 3.948], [6.546, 9.853, 2.443], [7.037, 4.63, 3.489], [3.336, 3.594, 4.742], [1.22, 0.848, 9.46], [8.857, 6.471, 3.525], [9.805, 4.343, 7.087], [10.922, 9.825, 1.564], [6.519, 6.683, 4.699], [6.09, 10.162, 4.903], [1.767, 8.821, 3.054], [4.171, 8.315, 4.419], [9.14, 5.934, 10.394], [10.303, 8.36, 10.509], [3.956, 10.956, 9.806], [9.422, 4.166, 4.539], [7.351, 3.342, 8.379], [10.81, 10.462, 7.805], [2.391, 10.661, 7.465], [5.198, 3.73, 10.172], [10.049, 2.415, 9.288], [8.694, 6.735, 6.172], [5.742, 8.174, 0.403], [1.397, 0.446, 3.01], [9.358, 1.862, 6.7], [8.081, 10.31, 7.382], [3.645, 10.904, 5.386], [3.283, 1.687, 0.638], [2.659, 4.264, 0.225], [6.886, 5.807, 0.794], [4.511, 3.79, 1.924], [2.101, 4.554, 6.868], [3.055, 2.072, 6.827], [5.179, 10.763, 0.866], [2.624, 6.07, 2.487], [1.921, 7.017, 7.8], [9.209, 4.469, 1.877], [0.408, 2.19, 0.484], [8.163, 8.755, 4.405], [2.655, 6.591, 5.205], [6.149, 8.441, 7.519], [2.475, 10.209, 0.935], [6.176, 1.458, 9.767], [4.992, 0.41, 7.558], [7.688, 3.325, 10.955], [4.782, 5.507, 3.953], [1.818, 3.228, 2.663]], "Si": [[6.662, 3.015, 9.798], [5.167, 7.314, 8.202], [1.362, 10.115, 2.169], [5.375, 0.263, 9.112], [5.863, 6.655, 10.992], [9.946, 5.971, 6.896], [8.703, 4.849, 3.311], [9.916, 9.725, 0.286], [1.179, 10.561, 8.517], [4.537, 9.932, 4.524], [9.472, 7.275, 9.628], [8.129, 7.193, 4.741], [3.523, 0.535, 6.849], [1.754, 6.097, 6.513], [4.36, 4.195, 0.4], [2.388, 3.25, 5.952], [10.902, 1.438, 10.206], [7.354, 9.23, 8.269], [3.565, 0.172, 0.312], [7.363, 10.034, 3.896], [2.317, 7.812, 9.164]]}}, "structure_relaxed_by_dft": {"cubic_cell_side_angstrom": 11.007, "positions_angstrom": {"Al": [[4.603, 6.725, 5.265], [9.009, 3.037, 8.036], [2.597, 6.014, 0.69], [2.573, 7.436, 3.623], [1.92, 2.743, 0.97], [0.897, 1.986, 3.586], [10.109, 2.955, 5.501], [8.309, 4.824, 0.432], [6.67, 9.565, 0.313], [3.382, 4.306, 3.177], [9.52, 0.05, 6.816]], "B": [[9.485, 0.563, 4.211], [6.15, 5.49, 3.915], [5.28, 10.384, 2.156]], "O": [[6.424, 9.999, 9.477], [1.974, 6.964, 10.465], [4.268, 10.493, 3.001], [4.378, 5.879, 0.355], [10.012, 0.071, 10.483], [8.248, 0.321, 3.61], [9.93, 10.741, 5.158], [1.533, 9.188, 9.308], [10.209, 6.785, 8.231], [5.933, 6.463, 9.348], [0.939, 2.723, 5.317], [8.326, 9.59, 0.66], [4.703, 6.379, 6.932], [3.921, 8.033, 8.927], [8.165, 8.136, 9.108], [0.24, 6.176, 5.931], [10.148, 1.762, 3.938], [6.513, 9.837, 2.416], [7.038, 4.621, 3.462], [3.345, 3.585, 4.749], [1.207, 0.857, 9.433], [8.853, 6.466, 3.506], [9.78, 4.344, 7.072], [10.88, 9.809, 1.578], [6.509, 6.67, 4.68], [6.066, 10.176, 4.878], [1.767, 8.79, 3.054], [4.165, 8.302, 4.418], [9.128, 5.879, 10.337], [10.275, 8.317, 10.504], [3.928, 10.934, 9.757], [9.412, 4.168, 4.533], [7.326, 3.345, 8.35], [10.778, 10.432, 7.771], [2.387, 10.618, 7.445], [5.173, 3.699, 10.146], [10.006, 2.423, 9.278], [8.675, 6.74, 6.156], [5.713, 8.147, 0.418], [1.406, 0.447, 3.013], [9.336, 1.863, 6.687], [8.05, 10.286, 7.372], [3.614, 10.908, 5.354], [3.262, 1.688, 0.627], [2.639, 4.242, 0.234], [6.883, 5.784, 0.792], [4.509, 3.761, 1.929], [2.101, 4.554, 6.876], [3.054, 2.075, 6.854], [5.142, 10.737, 0.845], [2.616, 6.043, 2.483], [1.919, 7.035, 7.759], [9.22, 4.465, 1.857], [0.388, 2.165, 0.51], [8.13, 8.749, 4.374], [2.664, 6.565, 5.186], [6.139, 8.401, 7.489], [2.457, 10.171, 0.924], [6.169, 1.437, 9.721], [4.995, 0.377, 7.516], [7.662, 3.296, 10.931], [4.774, 5.492, 3.928], [1.824, 3.221, 2.672]], "Si": [[6.636, 2.997, 9.765], [5.155, 7.276, 8.18], [1.357, 10.084, 2.173], [5.36, 0.242, 9.076], [5.841, 6.628, 10.975], [9.93, 5.971, 6.87], [8.703, 4.84, 3.292], [9.883, 9.689, 0.298], [1.171, 10.532, 8.495], [4.511, 9.923, 4.51], [9.458, 7.243, 9.602], [8.114, 7.189, 4.718], [3.514, 0.532, 6.835], [1.757, 6.093, 6.491], [4.338, 4.166, 0.406], [2.397, 3.248, 5.964], [10.856, 1.431, 10.189], [7.332, 9.195, 8.255], [3.535, 0.17, 0.293], [7.331, 10.032, 3.867], [2.314, 7.804, 9.137]]}}, "run_times": ["melt and quench on the learned potential PET-MAD-S 1.6 (with VASP's single points, to correct its pressure), 5 runs (98 to 103 atoms): 6,030 to 6,583 s each on 4 vCPUs (AMD EPYC).", "r²SCAN+rVV10 relaxation in VASP, 6 runs (98 to 103 atoms): 253 to 822 s each on 16 vCPUs (AMD EPYC).", "r²SCAN response to a field in VASP, 4 runs (98 to 103 atoms): 1,237 to 1,717 s each on 16 vCPUs (AMD EPYC).", "r²SCAN+rVV10 force constants in VASP, 4 runs (98 to 103 atoms): 486 to 908 s each on 16 vCPUs (AMD EPYC).", "r²SCAN+rVV10 elastic constants in VASP, 6 runs (98 to 103 atoms): 692 to 1,243 s each on 16 vCPUs (AMD EPYC).", "HSE06 levels in VASP, 4 runs (98 to 103 atoms): 130 to 154 s each on 16 vCPUs (AMD EPYC).", "r²SCAN optical spectrum in VASP, 4 runs (98 to 103 atoms): 426 to 806 s each on 16 vCPUs (AMD EPYC, Intel Xeon).", "melt and quench on the learned potential PET-MAD-S 1.6 (98 atoms): 6,673 s on 4 vCPUs (AMD EPYC).", "r²SCAN response to a field in VASP (again, by damped steps, as the Born charges had missed their sum rule) (98 atoms): 2,227 s on 16 vCPUs (AMD EPYC)."]}